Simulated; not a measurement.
{"series": "Hf0.5Zr0.5O2 with 2n Sm on cation sites and n anion vacancies, in a cell of 32 formula units, stress-free", "what_changes": "the number n", "about": "These values are gathered from the members' own records, and the series may have further members that aren't given here. A pair of members is compared in the methods that have both. The methods disagree on it if two put it in opposite orders, each by more than any stated margin, and it's otherwise too close to tell if one is within that margin. Signs are counted likewise. A percentage is null where the mean size is within the margin. Agreement between methods doesn't show that they're right.", "quantities": [{"quantity": "the monoclinic (P2₁/c) phase's energy over the polar phase's, in meV per formula unit"}, {"quantity": "the tetragonal (P4₂/nmc) phase's energy over the polar phase's, in meV per formula unit"}, {"quantity": "the polar phase's gap, in eV", "methods_and_checks": ["DFT, from structures that the learned potential PET-MAD proposed. Each semilocal functional has its own relaxations, and any other method is a single point on those of r²SCAN+rVV10. The gap counts a defect's level. The nearest checks against measurements follow. The HSE06 gap, against a film of Hf0.5Zr0.5O2: 6% too high on 1 value (mark 10%). This met our marks."], "agreement": {"margin": 0.03, "all methods": {"on_each_pair's_order": {"agree": 5, "disagree": 0, "too_close_to_tell": 1}}, "r²SCAN against r²SCAN+rVV10": {"on_each_pair's_order": {"agree": 5, "disagree": 0, "too_close_to_tell": 1}, "mean_difference": 0.0375, "mean_absolute_difference_as_percent_of_the_mean_size": 0.9}, "PBEsol against r²SCAN+rVV10": {"on_each_pair's_order": {"agree": 6, "disagree": 0}, "mean_difference": -0.482, "mean_absolute_difference_as_percent_of_the_mean_size": 11.5}, "HSE06 against r²SCAN+rVV10": {"on_each_pair's_order": {"agree": 5, "disagree": 0, "too_close_to_tell": 1}, "mean_difference": 1.1, "mean_absolute_difference_as_percent_of_the_mean_size": 26.2}, "LDA against r²SCAN+rVV10": {"on_each_pair's_order": {"agree": 3, "disagree": 0}, "mean_difference": -0.507, "mean_absolute_difference_as_percent_of_the_mean_size": 12.1}}}, {"quantity": "the barrier to uniform reversal by the tetragonal structure, in meV per formula unit"}, {"quantity": "the barrier to uniform reversal across the cation planes, in meV per formula unit"}, {"quantity": "the barrier on the lowest free path found, in meV per formula unit"}, {"quantity": "the polarisation that reverses by the tetragonal structure, in μC/cm²", "methods_and_checks": ["DFT, from structures that the learned potential PET-MAD proposed. Each semilocal functional has its own relaxations, and any other method is a single point on those of r²SCAN+rVV10. The nearest checks against measurements follow, for r²SCAN+rVV10. The polarisation by the tetragonal route, against spontaneous ones inferred from Y-doped HfO2 films: 12% off on 3 values (mark 20%). This met our marks. That polarisation, against √3 times the remanent one of (111) HfO2 films with Ce, Y or Zr: 2.1 times as large on 5 values (mark 20%); the changes are 46% off; 2 of 2 go the right way. This missed our marks. A remanent value counts only the part of a film that is polar and switches."], "agreement": {"margin": 0.3, "all methods": {"on_each_pair's_order": {"agree": 1, "disagree": 0}}, "r²SCAN against r²SCAN+rVV10": {"on_each_pair's_order": {"agree": 1, "disagree": 0}, "mean_difference": -1.8, "mean_absolute_difference_as_percent_of_the_mean_size": 3.5}, "PBEsol against r²SCAN+rVV10": {"on_each_pair's_order": {"agree": 1, "disagree": 0}, "mean_difference": 0.6, "mean_absolute_difference_as_percent_of_the_mean_size": 1.2}, "LDA against r²SCAN+rVV10": {"on_each_pair's_order": {"agree": 1, "disagree": 0}, "mean_difference": 2.65, "mean_absolute_difference_as_percent_of_the_mean_size": 5.2}}}, {"quantity": "the polarisation that reverses across the cation planes, in μC/cm²", "methods_and_checks": ["DFT, from structures that the learned potential PET-MAD proposed. Each semilocal functional has its own relaxations, and any other method is a single point on those of r²SCAN+rVV10. The nearest checks against measurements follow, for r²SCAN+rVV10. The polarisation by the tetragonal route, against spontaneous ones inferred from Y-doped HfO2 films: 12% off on 3 values (mark 20%). This met our marks. That polarisation, against √3 times the remanent one of (111) HfO2 films with Ce, Y or Zr: 2.1 times as large on 5 values (mark 20%); the changes are 46% off; 2 of 2 go the right way. This missed our marks. A remanent value counts only the part of a film that is polar and switches."], "agreement": {"margin": 0.3, "all methods": {"on_each_pair's_order": {"agree": 1, "disagree": 0}}, "r²SCAN against r²SCAN+rVV10": {"on_each_pair's_order": {"agree": 1, "disagree": 0}, "mean_difference": 1.35, "mean_absolute_difference_as_percent_of_the_mean_size": 2.0}, "PBEsol against r²SCAN+rVV10": {"on_each_pair's_order": {"agree": 1, "disagree": 0}, "mean_difference": -0.05, "mean_absolute_difference_as_percent_of_the_mean_size": 0.4}, "LDA against r²SCAN+rVV10": {"on_each_pair's_order": {"agree": 1, "disagree": 0}, "mean_difference": -0.25, "mean_absolute_difference_as_percent_of_the_mean_size": 0.5}}}]}